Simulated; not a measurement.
{"formula": "HfO2", "space_group": "Pnma", "property": "electric field gradients and quadrupole couplings", "method": {"name": "r²SCAN", "program": "dft", "known_error": "In our tests on 74 crystals, 83 quadrupole couplings of various elements lay typically 10% from the measured ones, and within 25% four times in five, though small ones can be far off."}, "notes": ["The gradients are for atoms at rest. Vzz is the tensor's principal value of largest size. A coupling is the size of eQVzz/h, for the isotope's tabulated quadrupole moment Q (Stone, IAEA, INDC(NDS)-0833, 2021). A site's number counts its element's sites in the structure's order.", "Spin–orbit coupling is left out, which can move the gradients at and beside Hf. In our tests it moved some heavy elements' by next to nothing, and Bi's in Bi₂Se₃ by over half.", "The remaining notes are on the crystal's structure and ground state.", "The gap in r²SCAN is typically 20 to 30% too narrow, by our tests."], "values": {"sites": {"Hf": {"Vzz_1e21_V_per_m2": -16.6, "asymmetry": 0.12, "isotope": "177Hf", "quadrupole_coupling_size_MHz": 1349, "highest_NQR_line_MHz": 289}, "O1": {"Vzz_1e21_V_per_m2": 2.59, "asymmetry": 0.17, "Vzz_axis": "at 38° to its shortest bond (to Hf)", "isotope": "17O", "quadrupole_coupling_size_MHz": 1.6, "highest_NQR_line_MHz": 0.478}, "O2": {"Vzz_1e21_V_per_m2": -2.27, "asymmetry": 0.23, "Vzz_axis": "at 17° to its shortest bond (to Hf)", "isotope": "17O", "quadrupole_coupling_size_MHz": 1.4, "highest_NQR_line_MHz": 0.416}}}, "structure": {"cell": {"a": 5.541, "b": 3.317, "c": 6.468}, "sites": [["Hf", "4c", 0.2479, 0.25, 0.109], ["O", "4c", 0.3602, 0.25, 0.4244], ["O", "4c", 0.4775, 0.25, 0.8404]], "relaxed_in": "r²SCAN", "starting_structure": "a calculated one from the Materials Project"}, "ground_state": {"method": "r²SCAN", "program": "dft", "energy_above_hull_meV_per_atom": 116, "magnetic_order": "none"}, "notes_on_the_results": {"notes": ["By Löwdin's projections, O1's p orbital along the axis of Vzz holds 1.63 electrons, and the two across it 1.68 each on average; O2's p orbital along the axis of Vzz holds 1.69 electrons, and the two across it 1.66 each on average. These counts move charge from anions to cations, so they compare only between sites with like neighbours, and to about 0.03 electron. In our tests an imbalance of under 0.2 electron followed the gradient poorly.", "The remaining notes are on the crystal's structure and ground state.", "The crystal lies 116 meV per atom above another structure of this formula, a measured one (COD 1528988) in space group P2_1/c."]}, "run_times": {"this_property": ["r²SCAN single point with electric field gradients (12 atoms, 320 k-points): 13 s on 4 vCPUs (AMD EPYC).", "r²SCAN single point (12 atoms, 320 k-points): 16 s on 4 vCPUs (AMD EPYC).", "Together these used 1.9 vCPU-minutes."]}}